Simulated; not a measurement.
{"formula": "CaTe", "space_group": "Fm-3m", "property": "relaxed structure and ground state", "method": {"name": "PBEsol", "program": "dft", "in_general": "The crystal is relaxed with density functional theory in a plane-wave PAW code, using PBEsol, a GGA functional, with spin. DFT starts from a learned potential's guess (PET-MAD or PET-OMat) where that lies near the starting structure, and from the starting structure too where the guess goes far. A few collinear magnetic orders are tried wherever a moment survives, and the relaxation keeps the starting symmetry unless such an order lowers it. All this is at 0 K, for perfectly ordered crystals, without zero-point energy, spin–orbit coupling, a Hubbard U or long-range dispersion forces.", "caveats": ["Spin–orbit coupling, which is left out, may narrow this gap. In our tests on 257 tellurides, pooled over methods from PBE and r²SCAN to hybrids and G₀W₀, it took 0.2 eV off the gap in the median, and up to 0.6."]}, "values": {"volume_Å3_per_atom": 31.19, "density_g_per_cm3": 4.46, "formation_energy_eV_per_atom": -1.661, "band_gap_eV": 1.36, "least_direct_gap_eV": 2.5, "magnetic_order": "none"}, "structure": {"cell": {"a": 6.296}, "sites": [["Ca", "4a", 0, 0, 0], ["Te", "4b", 0.5, 0.5, 0.5]], "relaxed_in": "PBEsol", "starting_structure": "a measured one from the Crystallography Open Database", "before_relaxation": {"space_group": "Fm-3m", "cell": {"a": 6.345}, "sites": [["Ca", "4a", 0, 0, 0], ["Te", "4b", 0.5, 0.5, 0.5]]}}, "measured": ["Measured at an unlisted temperature: a = 6.345 Å (Wyckoff, Crystal Structures, volume 1, 1963; COD 9008608). The relaxed volume is 2.3% smaller."], "notes_on_the_results": {"notes": ["Relaxed CaTe: space group Fm-3m, 2 atoms in the primitive cell, 31.19 Å³ per atom, 4.46 g/cm³", "Neighbours: Ca has 6 Te at 3.15 Å [CaTe₆ octahedron]. Te has 6 Ca at 3.15 Å.", "Formation energy: −1.661 eV per atom, from fcc Ca (space group Fm-3m) and trigonal Te (space group P3_121).", "Magnetism: no moments survive from a start with parallel spins.", "Band gap (PBEsol): 1.36 eV, indirect, from Γ to X. The least direct gap is 2.50 eV, at X. Spin–orbit coupling, which is left out, may narrow this gap. In our tests on 257 tellurides, pooled over methods from PBE and r²SCAN to hybrids and G₀W₀, it took 0.2 eV off the gap in the median, and up to 0.6."]}, "run_times": {"this_calculation": ["PBEsol single point, 2 runs (2 atoms): 1 s (5×5×5 k-mesh, spin-polarised) and 1 s (9×9×9 k-mesh) on 4 vCPUs (AMD EPYC).", "PBEsol relaxation (2 atoms, 5×5×5 k-mesh, 4 steps): 2 s on 4 vCPUs (AMD EPYC).", "PBEsol single point with band energies, 4 runs (2 atoms, 5×5×5 k-mesh): from 1 s (bands at 48 k-points) to 1 s (bands at 4 k-points) on 4 vCPUs (AMD EPYC), summing to 4 s.", "Together these used 32 vCPU-seconds."]}}